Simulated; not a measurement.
{"formula": "K2ZnO2", "space_group": "Ibam", "property": "large polarons", "method": {"name": "r²SCAN, by Fröhlich's model and Feynman's solution of it, from the band masses, the Born charges and the vibrations at Γ", "program": "dft", "known_error": "In our tests on six simple semiconductors and halides, the electrons' coupling lay within 20% of the value that follows from measurements in five (listed by Devreese, arXiv:cond-mat/0004497) and was half of it in CuCl (whose measured phonon we took from memory), and holes, edges of d or f bands and compounds of Pb, Bi or Po weren't tested."}, "notes": ["Masses are in electron masses, at the polar phonons' energy from each band edge, and α is the Fröhlich coupling. The model leaves out short-range forces, which can trap a carrier whatever its α.", "The remaining notes are on the crystal's structure and ground state.", "The gap in r²SCAN is typically 20 to 30% too narrow, by our tests."], "structure": {"cell": {"a": 5.952, "b": 10.438, "c": 5.373}, "sites": [["K", "8j", 0.1372, 0.3475, 0], ["Zn", "4a", 0, 0, 0.25], ["O", "8j", 0.1854, 0.0957, 0]], "relaxed_in": "r²SCAN", "starting_structure": "a calculated one from the Materials Project"}, "values": {"electron_frohlich_coupling": 2.78, "electron_polaron_binding_meV": 117, "electron_polaron_mass_m_e": 0.7, "hole_frohlich_coupling": 10.8, "hole_polaron_binding_meV": null, "hole_polaron_mass_m_e": null, "mean_longitudinal_polar_phonon_meV": 41}, "ground_state": {"method": "r²SCAN", "program": "dft", "energy_above_hull_meV_per_atom": 0, "magnetic_order": "none"}, "notes_on_the_results": {"notes": ["ε∞ is 3.07 and ε₀ is 11.9, and 1/ε∞ − 1/ε₀, as a mean over directions, is 0.234. The longitudinal polar modes that screen most lie between 13 and 60 meV. One mean stands for them only roughly.", "Electrons, at Γ: the conductivity mass is 0.39, and α uses ⟨√m⟩² = 0.39. Summed over the polar modes, α is 2.78, and with a mean phonon of 41 meV the length √(ħ/2mω) is 15.6 Å. The polaron is bound by 117 meV, and its mass is 0.70.", "Holes, at Γ: the conductivity mass is 4.7, and α uses ⟨√m⟩² = 5.7. Summed over the polar modes, α is 10.77, and with a mean phonon of 40 meV the length √(ħ/2mω) is 4.1 Å. The polaron is bound by 612 meV, and its mass is 1500. With the band's anisotropy, the coupling adds to the polaron's mass, to first order, as α = 15.41 would in a round band. By direction and band, the masses run from about 1.1 to 21 or more, so one mass stands for them only roughly. The polaron's binding and mass count as no value, since so strongly coupled a carrier may well trap itself and hop, which a large polaron's model doesn't describe. Many carriers would lie further from the edge than the band was followed, so the conductivity mass and the polaron's mass are rough.", "Each band within 0.12 eV of an edge is calculated out to 0.4 Å⁻¹ from it, and interpolated smoothly between the calculated directions. The conductivity mass is from the carriers' mean squared speed in those bands, by Boltzmann's weights. Their kT is set to two fifths of the phonons' energy, so that a parabolic band's current would be carried at that energy.", "For the coupling and the range of masses, a band is taken as a parabola in each direction, which understates α and the polaron's mass where it flattens further out. Where it doesn't reach the phonons' energy, the parabola is fitted where it comes nearest to that, and is rough. In the coupling, a split-off band counts by its Boltzmann factor at 300 K, or is left out if it's over 0.04 eV away and flat in some direction. A polaron's mass is the conductivity mass times the factor that Feynman's whole solution gives for the ellipsoid that best fits its band."]}, "run_times": {"this_property": ["r²SCAN DFPT Γ-point phonons, permittivity and Born charges with their ground state (10 atoms, 96 k-points, further k-points of its own for the field's response): 59 s on 4 vCPUs (Intel Xeon 6975P-C).", "r²SCAN single point with band energies, 2 runs (10 atoms, 72 k-points): 7 s (bands at 7 k-points) and 14 s (bands at 56 k-points) on 4 vCPUs (AMD EPYC).", "Together these used 5.3 vCPU-minutes."]}}